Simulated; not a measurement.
{"series": "GaN with n Li on cation sites and 2n Zr on cation sites, in a cell of 48 formula units, stress-free", "what_changes": "the number n", "about": "These values are gathered from the members' own records, and the series may have further members that aren't given here. A pair of members is compared in the methods that have both. The methods disagree on it if two put it in opposite orders, each by more than any stated margin, and it's otherwise too close to tell if one is within that margin. Signs are counted likewise. A percentage is null where the mean size is within the margin. Agreement between methods doesn't show that they're right.", "quantities": [{"quantity": "the rock salt phase's energy over the wurtzite phase's, in meV per formula unit", "methods_and_checks": ["DFT, from structures that the learned potential PET-MAD proposed. Each semilocal functional has its own relaxations, and any other method is a single point on those of r²SCAN+rVV10. Rock salt's cations are always quasi-random. The nearest checks against measurements follow, for r²SCAN+rVV10. The dopant's share past which rock salt is lower than wurtzite, against where it first appears in films: 33% off on 4 values (mark 25%). This missed our marks. It's 49% against 35 to 40% in AlScN, 37% against 58% in ZnMgO, and 19% against 30% in AlCrN."], "members": [{"member": "n = 0 (Ga48N48)", "r²SCAN+rVV10": 891.3, "r²SCAN": 947.1, "PBEsol": 860.5, "LDA": 880.6, "HSE06": 955.1, "RPA@r²SCAN": 882.7}, {"member": "n = 1 (Ga45Zr2LiN48)", "r²SCAN+rVV10": 771.3, "r²SCAN": 826.2, "PBEsol": 738.1, "LDA": 752.9, "HSE06": 832.2}, {"member": "n = 2 (Ga42Zr4Li2N48)", "r²SCAN+rVV10": 669.2, "r²SCAN": 722.9, "PBEsol": 634.4, "LDA": 644.9, "HSE06": 727.4}, {"member": "n = 4 (Ga36Zr8Li4N48)", "r²SCAN+rVV10": 470.1, "r²SCAN": 521.7, "PBEsol": 435.8, "LDA": 437.9, "HSE06": 521.6}, {"member": "n = 6 (Ga30Zr12Li6N48)", "r²SCAN+rVV10": 278.1, "r²SCAN": 316.9, "PBEsol": 252.3, "LDA": 246.1, "HSE06": 318.7}], "agreement": {"margin": 2.0, "all methods": {"on_each_member's_sign": {"agree": 5, "disagree": 0}, "on_each_pair's_order": {"agree": 10, "disagree": 0}}, "r²SCAN against r²SCAN+rVV10": {"on_each_member's_sign": {"agree": 5, "disagree": 0}, "on_each_pair's_order": {"agree": 10, "disagree": 0}, "mean_difference": 51.0, "mean_absolute_difference_as_percent_of_the_mean_size": 8.3, "mean_absolute_difference_in_changes_between_members_as_percent_of_their_mean_size": 2.4}, "PBEsol against r²SCAN+rVV10": {"on_each_member's_sign": {"agree": 5, "disagree": 0}, "on_each_pair's_order": {"agree": 10, "disagree": 0}, "mean_difference": -31.8, "mean_absolute_difference_as_percent_of_the_mean_size": 5.2, "mean_absolute_difference_in_changes_between_members_as_percent_of_their_mean_size": 1.4}, "LDA against r²SCAN+rVV10": {"on_each_member's_sign": {"agree": 5, "disagree": 0}, "on_each_pair's_order": {"agree": 10, "disagree": 0}, "mean_difference": -23.5, "mean_absolute_difference_as_percent_of_the_mean_size": 3.8, "mean_absolute_difference_in_changes_between_members_as_percent_of_their_mean_size": 3.7}, "HSE06 against r²SCAN+rVV10": {"on_each_member's_sign": {"agree": 5, "disagree": 0}, "on_each_pair's_order": {"agree": 10, "disagree": 0}, "mean_difference": 55.0, "mean_absolute_difference_as_percent_of_the_mean_size": 8.9, "mean_absolute_difference_in_changes_between_members_as_percent_of_their_mean_size": 3.7}}}, {"quantity": "the wurtzite phase's gap, in eV", "methods_and_checks": ["DFT, from structures that the learned potential PET-MAD proposed. Each semilocal functional has its own relaxations, and any other method is a single point on those of r²SCAN+rVV10. The gap counts a defect's level. The nearest checks against measurements follow. The HSE06 gap, against AlScN, AlBN, AlYN and ZnMgO films: 12% off on 13 values (mark 10%); the changes are 39% off; 7 of 8 go the right way. This missed our marks."], "members": [{"member": "n = 0 (Ga48N48)", "r²SCAN+rVV10": 2.37, "r²SCAN": 2.36, "PBEsol": 1.89, "LDA": 2.13, "HSE06": 3.26, "G₀W₀@r²SCAN": 3.6}, {"member": "n = 1 (Ga45Zr2LiN48)", "r²SCAN+rVV10": 1.92, "r²SCAN": 1.91, "PBEsol": 1.46, "LDA": 1.67, "HSE06": 2.82}, {"member": "n = 2 (Ga42Zr4Li2N48)", "r²SCAN+rVV10": 1.94, "r²SCAN": 1.94, "PBEsol": 1.49, "LDA": 1.69, "HSE06": 2.82}, {"member": "n = 4 (Ga36Zr8Li4N48)", "r²SCAN+rVV10": 1.6, "r²SCAN": 1.6, "PBEsol": 1.2, "LDA": 1.32, "HSE06": 2.37}, {"member": "n = 6 (Ga30Zr12Li6N48)", "r²SCAN+rVV10": 2.0, "r²SCAN": 2.0, "PBEsol": 1.6, "LDA": 1.61, "HSE06": 2.72}], "agreement": {"margin": 0.03, "all methods": {"on_each_member's_sign": {"agree": 5, "disagree": 0}, "on_each_pair's_order": {"agree": 7, "disagree": 2, "too_close_to_tell": 1}}, "r²SCAN against r²SCAN+rVV10": {"on_each_member's_sign": {"agree": 5, "disagree": 0}, "on_each_pair's_order": {"agree": 9, "disagree": 0, "too_close_to_tell": 1}, "mean_difference": -0.004, "mean_absolute_difference_as_percent_of_the_mean_size": 0.2, "mean_absolute_difference_in_changes_between_members_as_percent_of_their_mean_size": 1.9}, "PBEsol against r²SCAN+rVV10": {"on_each_member's_sign": {"agree": 5, "disagree": 0}, "on_each_pair's_order": {"agree": 9, "disagree": 0, "too_close_to_tell": 1}, "mean_difference": -0.438, "mean_absolute_difference_as_percent_of_the_mean_size": 22.3, "mean_absolute_difference_in_changes_between_members_as_percent_of_their_mean_size": 13.6}, "LDA against r²SCAN+rVV10": {"on_each_member's_sign": {"agree": 5, "disagree": 0}, "on_each_pair's_order": {"agree": 7, "disagree": 2, "too_close_to_tell": 1}, "mean_difference": -0.282, "mean_absolute_difference_as_percent_of_the_mean_size": 14.3, "mean_absolute_difference_in_changes_between_members_as_percent_of_their_mean_size": 20.4}, "HSE06 against r²SCAN+rVV10": {"on_each_member's_sign": {"agree": 5, "disagree": 0}, "on_each_pair's_order": {"agree": 7, "disagree": 2, "too_close_to_tell": 1}, "mean_difference": 0.832, "mean_absolute_difference_as_percent_of_the_mean_size": 42.3, "mean_absolute_difference_in_changes_between_members_as_percent_of_their_mean_size": 29.6}}}, {"quantity": "the barrier to uniform reversal by the layered hexagonal structure, in meV per formula unit", "methods_and_checks": ["DFT, from structures that the learned potential PET-MAD proposed. Each semilocal functional has its own relaxations, and any other method is a single point on those of r²SCAN+rVV10. A barrier is its top over the starting state, so it leaves out the larger climb from any lower structure on the way. Barriers have no measured values. The nearest checks against measurements follow, for r²SCAN+rVV10. The steepest slope of a uniform reversal's energy against its polarisation, in stress-free cells, against alloy films' coercive fields: 4.0 times as large on 9 values (mark 50%). This missed our marks. In clamped AlScN it's 6 times. Films switch by nuclei and moving walls. That slope's relative changes, against those of coercive fields: the changes are 39% off; 12 of 14 go the right way. This met our marks."], "members": [{"member": "n = 0 (Ga48N48)", "r²SCAN+rVV10": 490.2, "r²SCAN": 495.4, "PBEsol": 468.1, "LDA": 487.0, "HSE06": 489.7, "RPA@r²SCAN": 488.3}, {"member": "n = 1 (Ga45Zr2LiN48)", "r²SCAN+rVV10": 411.5, "r²SCAN": 417.4, "PBEsol": 390.1, "LDA": 404.9, "HSE06": 411.4}, {"member": "n = 2 (Ga42Zr4Li2N48)", "r²SCAN+rVV10": 364.3, "r²SCAN": 371.2, "PBEsol": 342.4, "LDA": 354.4, "HSE06": 365.3}, {"member": "n = 4 (Ga36Zr8Li4N48)", "r²SCAN+rVV10": 261.6, "r²SCAN": 270.1, "PBEsol": 240.8, "LDA": 247.1, "HSE06": 263.2}, {"member": "n = 6 (Ga30Zr12Li6N48)", "r²SCAN+rVV10": 146.9, "r²SCAN": 155.1, "PBEsol": 130.1, "LDA": 132.5, "HSE06": 147.3}], "agreement": {"margin": 2.0, "all methods": {"on_each_member's_sign": {"agree": 5, "disagree": 0}, "on_each_pair's_order": {"agree": 10, "disagree": 0}}, "r²SCAN against r²SCAN+rVV10": {"on_each_member's_sign": {"agree": 5, "disagree": 0}, "on_each_pair's_order": {"agree": 10, "disagree": 0}, "mean_difference": 6.94, "mean_absolute_difference_as_percent_of_the_mean_size": 2.1, "mean_absolute_difference_in_changes_between_members_as_percent_of_their_mean_size": 1.1}, "PBEsol against r²SCAN+rVV10": {"on_each_member's_sign": {"agree": 5, "disagree": 0}, "on_each_pair's_order": {"agree": 10, "disagree": 0}, "mean_difference": -20.6, "mean_absolute_difference_as_percent_of_the_mean_size": 6.2, "mean_absolute_difference_in_changes_between_members_as_percent_of_their_mean_size": 1.4}, "LDA against r²SCAN+rVV10": {"on_each_member's_sign": {"agree": 5, "disagree": 0}, "on_each_pair's_order": {"agree": 10, "disagree": 0}, "mean_difference": -9.72, "mean_absolute_difference_as_percent_of_the_mean_size": 2.9, "mean_absolute_difference_in_changes_between_members_as_percent_of_their_mean_size": 3.6}, "HSE06 against r²SCAN+rVV10": {"on_each_member's_sign": {"agree": 5, "disagree": 0}, "on_each_pair's_order": {"agree": 10, "disagree": 0}, "mean_difference": 0.48, "mean_absolute_difference_as_percent_of_the_mean_size": 0.2, "mean_absolute_difference_in_changes_between_members_as_percent_of_their_mean_size": 0.6}}}, {"quantity": "the barrier on the lowest free path found, in meV per formula unit", "methods_and_checks": ["DFT, from structures that the learned potential PET-MAD proposed. Each semilocal functional has its own relaxations, and any other method is a single point on those of r²SCAN+rVV10. A barrier is its top over the starting state, so it leaves out the larger climb from any lower structure on the way. On a free path the rows of atoms needn't reverse in step, so its barrier depends on the cell's size. The main method is r²SCAN+rVV10. The other methods have only the saddle that is highest in the main one. Barriers have no measured values. The nearest checks against measurements follow, for r²SCAN+rVV10. The steepest slope of a uniform reversal's energy against its polarisation, in stress-free cells, against alloy films' coercive fields: 4.0 times as large on 9 values (mark 50%). This missed our marks. In clamped AlScN it's 6 times. Films switch by nuclei and moving walls. That slope's relative changes, against those of coercive fields: the changes are 39% off; 12 of 14 go the right way. This met our marks."], "members": [{"member": "n = 0 (Ga48N48)", "r²SCAN+rVV10": 126.2, "r²SCAN": 120.0, "PBEsol": 118.5, "LDA": 126.6, "HSE06": 116.4}, {"member": "n = 1 (Ga45Zr2LiN48)", "r²SCAN+rVV10": 110.1, "r²SCAN": 104.2, "PBEsol": 103.3, "LDA": 110.5, "HSE06": 100.5}, {"member": "n = 2 (Ga42Zr4Li2N48)", "r²SCAN+rVV10": 95.0, "r²SCAN": 89.1, "PBEsol": 88.6, "LDA": 95.1, "HSE06": 85.3}, {"member": "n = 4 (Ga36Zr8Li4N48)", "r²SCAN+rVV10": 82.3, "r²SCAN": 77.1, "PBEsol": 76.3, "LDA": 82.4, "HSE06": 73.3}, {"member": "n = 6 (Ga30Zr12Li6N48)", "note": "Its own record lists a doubt. In r²SCAN no saddle was found near the free path's top, so it has no value there.", "r²SCAN+rVV10": 64.8, "PBEsol": 60.9, "LDA": 64.1, "HSE06": 59.0}], "agreement": {"margin": 2.0, "all methods": {"on_each_member's_sign": {"agree": 5, "disagree": 0}, "on_each_pair's_order": {"agree": 10, "disagree": 0}}, "PBEsol against r²SCAN+rVV10": {"on_each_member's_sign": {"agree": 5, "disagree": 0}, "on_each_pair's_order": {"agree": 10, "disagree": 0}, "mean_difference": -6.16, "mean_absolute_difference_as_percent_of_the_mean_size": 6.4, "mean_absolute_difference_in_changes_between_members_as_percent_of_their_mean_size": 5.6}, "LDA against r²SCAN+rVV10": {"on_each_member's_sign": {"agree": 5, "disagree": 0}, "on_each_pair's_order": {"agree": 10, "disagree": 0}, "mean_difference": 0.06, "mean_absolute_difference_as_percent_of_the_mean_size": 0.4, "mean_absolute_difference_in_changes_between_members_as_percent_of_their_mean_size": 1.7}, "HSE06 against r²SCAN+rVV10": {"on_each_member's_sign": {"agree": 5, "disagree": 0}, "on_each_pair's_order": {"agree": 10, "disagree": 0}, "mean_difference": -8.78, "mean_absolute_difference_as_percent_of_the_mean_size": 9.2, "mean_absolute_difference_in_changes_between_members_as_percent_of_their_mean_size": 5.8}, "r²SCAN against r²SCAN+rVV10": {"on_each_member's_sign": {"agree": 4, "disagree": 0}, "on_each_pair's_order": {"agree": 6, "disagree": 0}, "mean_difference": -5.8, "mean_absolute_difference_as_percent_of_the_mean_size": 5.6, "mean_absolute_difference_in_changes_between_members_as_percent_of_their_mean_size": 2.0}}}, {"quantity": "the polarisation that reverses by the layered hexagonal structure, in μC/cm²", "methods_and_checks": ["DFT, from structures that the learned potential PET-MAD proposed. Each semilocal functional has its own relaxations, and any other method is a single point on those of r²SCAN+rVV10. The nearest checks against measurements follow, for r²SCAN+rVV10. The polarisation, against the remanent one of AlScN, AlBN, AlYN, AlGdN, GaScN and ZnMgO films: 7% off on 15 values (mark 10%); the changes are 37% off; 6 of 6 go the right way. This met our marks."], "members": [{"member": "n = 0 (Ga48N48)", "r²SCAN+rVV10": 134.2, "r²SCAN": 133.5, "PBEsol": 133.7, "LDA": 136.6}, {"member": "n = 1 (Ga45Zr2LiN48)", "r²SCAN+rVV10": 131.4, "r²SCAN": 130.8, "PBEsol": 131.1, "LDA": 133.8}, {"member": "n = 2 (Ga42Zr4Li2N48)", "r²SCAN+rVV10": 128.8, "r²SCAN": 128.3, "PBEsol": 128.6, "LDA": 131.1}, {"member": "n = 4 (Ga36Zr8Li4N48)", "r²SCAN+rVV10": 121.6, "r²SCAN": 121.6, "PBEsol": 121.5, "LDA": 123.0}, {"member": "n = 6 (Ga30Zr12Li6N48)", "r²SCAN+rVV10": 108.0, "r²SCAN": 108.8, "PBEsol": 107.4, "LDA": 107.8}], "agreement": {"margin": 0.3, "all methods": {"on_each_member's_sign": {"agree": 5, "disagree": 0}, "on_each_pair's_order": {"agree": 10, "disagree": 0}}, "r²SCAN against r²SCAN+rVV10": {"on_each_member's_sign": {"agree": 5, "disagree": 0}, "on_each_pair's_order": {"agree": 10, "disagree": 0}, "mean_difference": -0.2, "mean_absolute_difference_as_percent_of_the_mean_size": 0.4, "mean_absolute_difference_in_changes_between_members_as_percent_of_their_mean_size": 5.8}, "PBEsol against r²SCAN+rVV10": {"on_each_member's_sign": {"agree": 5, "disagree": 0}, "on_each_pair's_order": {"agree": 10, "disagree": 0}, "mean_difference": -0.34, "mean_absolute_difference_as_percent_of_the_mean_size": 0.3, "mean_absolute_difference_in_changes_between_members_as_percent_of_their_mean_size": 2.1}, "LDA against r²SCAN+rVV10": {"on_each_member's_sign": {"agree": 5, "disagree": 0}, "on_each_pair's_order": {"agree": 10, "disagree": 0}, "mean_difference": 1.66, "mean_absolute_difference_as_percent_of_the_mean_size": 1.4, "mean_absolute_difference_in_changes_between_members_as_percent_of_their_mean_size": 10.0}}}]}